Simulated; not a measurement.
{"material": "P6₃/mmc Ti₂GaN(0001) on Fd-3m LaRu₂(111)", "family": "joints between two conductors", "design": {"substrate": "LaRu2", "film": "Ti2GaN", "fit": 1}, "method": "One abrupt interface between two stoichiometric slabs in vacuum, at 0 K, with the film strained to the substrate. Indices are on the axes of each space group's standard setting. Each crystal was relaxed beforehand in r²SCAN+rVV10 in VASP. The learned potential PET-MAD ranked its faces and endings, and with D3 chose the arrangement, and but for magnetic metals and some other magnets set the film's thinning and inner displacements and each slab's far face, which DFT holds as they are. r²SCAN+rVV10 in our DFT code (PAW, 480 eV, dipole correction) relaxed up to 6 Å on each side of the interface, and the same atoms of each slab alone, for up to three pairs of endings. The values are those of the pair with the highest work of separation less the cost of its two cuts, which is the potential's less what the bare slabs gain in DFT.", "check_against_measurements": {"summary": "The works were compared with published values for 30 pairs. The 6 pairs of solid elements, whose values rest on estimated surface energies, were 0.27 J/m² off (root mean square), but the 24 of a metal on a carbide, nitride or boride, mostly measured as liquid drops and then raised by 28% (the median by which the solid metals' calculated surface energies exceed their liquids' measured surface tensions), were 1.3 J/m² too high on average, and their differences hardly beat predicting none (1.15 against 1.26 J/m²). The work functions of 41 faces, nearly all of elements, were 0.31 eV off, and 0.11 eV too low on average. Works between other compounds, and the distance, are unchecked. About a fifth of the library was added after this comparison: most of its magnets, ordered alloys and semimetals, every crystal of over 24 atoms, and those with Pr, Nd or a noble gas.", "properties": {"work of separation": {"bar": "missed, with an error in a change of 1.18 J/m², against a bar of 0.45 and 1.44 for predicting no change", "least_change_taken_as_resolved": "1.45 J/m²"}, "contact potential": {"bar": "missed, with an error in a change of 0.41 eV, against a bar of 0.30 and 0.82 for predicting no change", "least_change_taken_as_resolved": "0.45 eV"}}}, "warnings": ["Nothing tests how far the two crystals would react in time, or whether this interface could be grown. Other faces, endings or oxygen contents can give very different values."], "caution": "Some of these results are doubtful; see the notes after them.", "substrate": {"formula": "LaRu2", "space_group": "Fd-3m", "lattice_lengths_A": [7.657, 7.657, 7.657], "face": "(111)", "cells_in_the_ending": 1, "outer_planes_before_relaxing": "La, Ru₃ at 1.7 Å", "on_the_relaxed_bare_face": "each element's outermost atom lies at a depth of 0.0 Å for La and 1.5 Å for Ru", "bare_work_function_eV": 2.08}, "film": {"formula": "Ti2GaN", "space_group": "P6_3/mmc", "lattice_lengths_A": [2.993, 2.993, 13.243], "face": "(0001)", "cells_in_the_ending": 1, "outer_planes_before_relaxing": "Ti, N at 1.2 Å, Ti at 2.3 Å", "on_the_relaxed_bare_face": "each element's outermost atom lies at a depth of 0.0 Å for Ti, 1.1 Å for N and 4.3 Å for Ga", "note": "The lattice lengths are the unstrained crystal's, and the bare levels the strained film's.", "bare_work_function_eV": 4.93}, "fit": "3 cells of Ti₂GaN(0001) on 1 of LaRu₂(111), with [01-10] along [10-1], in 25.4 Å² and 42 atoms; the film is strained by +4.5% and +4.5% in the plane and −2.5% along its normal", "values": {"work_of_separation_J_per_m2": 3.42, "shortest_distance_across_A": 2.45, "contact_potential_eV": 2.84}, "standard_errors": {}, "definitions": {"work_of_separation_J_per_m2": "The energy to part the interface into two relaxed slabs, with the film still strained.", "shortest_distance_across_A": "The shortest distance between an atom of the substrate and one of the film.", "contact_potential_eV": "The film's work function less the substrate's, on the bare faces that join."}, "search": ["the learned potential PET-MAD, with D3's dispersion, relaxed 32 placings of 4 pairs of endings, and has a work of separation of 3.56 J/m² for this one", "LaRu₂ ends, before relaxing and in one cell of its face, in La, Ru₃ at 1.7 Å", "Ti₂GaN ends, before relaxing and in one cell of its face, in Ti, N at 1.2 Å, Ti at 2.3 Å"], "other_endings": ["in the same DFT with LaRu₂ ending in Ru, La at 0.6 Å, Ru₃ at 2.2 Å and Ti₂GaN ending in Ga, Ti at 2.2 Å, which ranks 0.26 J/m² behind: contact potential +1.42 eV and work of separation 3.15 J/m², with a bare work function of 2.82 eV for LaRu₂, a bare work function of 4.24 eV for Ti₂GaN and Ga–Ru nearest across (its joined cell's furthest atom, of Ga, moved 0.78 Å)", "in the same DFT with LaRu₂ ending in Ru, La at 0.6 Å, Ru₃ at 2.2 Å, which ranks 0.45 J/m² behind: contact potential +2.11 eV and work of separation 3.00 J/m², with a bare work function of 2.82 eV for LaRu₂ and Ti–Ru nearest across (its joined cell's furthest atom, of Ru, moved 0.23 Å)"], "bonding": "shortest distance across 2.45 Å (Ti–Ru, the film's atom first); contacts within 1.17 times their covalent radii and 0.7 Å of both atoms' shortest: Ti–Ru 27.6 per nm² at 2.45–3.11 Å", "structure": {"cell_A": [[5.415, 0.0, 0.0], [-2.707, 4.689, 0.0], [0.0, 0.0, 38.4]], "symbols": "Ru La Ru Ru Ru La Ru La Ru Ru Ru La Ru La Ru Ru Ru La Ga Ti N Ti Ga Ti N Ti Ga Ti N Ti Ga Ti N Ti Ga Ti N Ti Ga Ti N Ti", "substrate_atoms": 18, "positions_from_the_learned_potential_A": [[0.02, 3.11, 6.98], [2.71, 1.56, 6.95], [-1.44, 3.95, 8.73], [1.45, 3.96, 8.73], [-0.0, 1.44, 8.72], [2.71, 1.56, 10.41], [2.71, 4.68, 11.1], [-0.0, 3.12, 11.49], [4.06, 0.78, 13.22], [1.35, 0.78, 13.22], [2.71, 3.13, 13.22], [-0.05, 3.16, 14.76], [2.6, 1.69, 15.44], [-0.07, 0.16, 15.91], [-1.04, 2.1, 18.64], [1.7, 2.17, 17.75], [-2.52, 4.42, 18.79], [0.1, 4.4, 17.96], [2.43, 3.63, 31.45], [4.22, 0.51, 29.33], [0.61, 0.51, 28.23], [2.42, 3.63, 27.13], [4.23, 0.51, 25.03], [2.4, 3.62, 22.93], [0.62, 0.53, 21.86], [4.28, 0.53, 20.75], [2.43, 0.5, 31.45], [1.52, 2.07, 29.33], [3.32, 2.07, 28.23], [2.42, 0.51, 27.13], [1.52, 2.07, 25.03], [2.41, 0.52, 22.91], [3.29, 2.07, 21.84], [1.51, 2.06, 20.57], [-0.28, 2.07, 31.45], [-1.19, 3.63, 29.33], [0.61, 3.63, 28.23], [-0.29, 2.07, 27.13], [-1.19, 3.64, 25.03], [-0.27, 2.08, 22.94], [0.63, 3.61, 21.79], [-1.21, 3.57, 20.76]], "relaxed_positions_A": [[0.02, 3.11, 6.98], [2.71, 1.56, 6.95], [-1.44, 3.95, 8.73], [1.45, 3.96, 8.73], [-0.0, 1.44, 8.72], [2.71, 1.56, 10.41], [2.71, 4.68, 11.1], [-0.0, 3.12, 11.49], [4.06, 0.78, 13.22], [1.35, 0.78, 13.22], [2.71, 3.13, 13.22], [-0.0, 3.17, 14.74], [2.68, 1.71, 15.48], [0.0, 0.17, 15.83], [-0.65, 2.05, 18.72], [1.94, 2.24, 17.77], [-2.5, 4.25, 18.89], [0.1, 4.45, 18.02], [2.49, 3.66, 31.56], [4.28, 0.53, 29.44], [0.67, 0.54, 28.34], [2.47, 3.66, 27.24], [4.28, 0.54, 25.14], [2.45, 3.65, 23.03], [0.67, 0.54, 21.97], [4.35, 0.57, 20.84], [2.49, 0.53, 31.56], [1.57, 2.1, 29.44], [3.38, 2.1, 28.34], [2.47, 0.54, 27.24], [1.58, 2.1, 25.14], [2.47, 0.55, 23.0], [3.36, 2.1, 21.93], [1.53, 2.1, 20.65], [-0.22, 2.09, 31.56], [-1.13, 3.66, 29.44], [0.67, 3.66, 28.34], [-0.23, 2.1, 27.24], [-1.13, 3.66, 25.14], [-0.21, 2.11, 23.04], [0.69, 3.64, 21.9], [-1.17, 3.6, 20.86]], "largest_force_eV_per_A": 0.058}, "notes_on_the_results": {"warnings": ["The joined cell has rearranged, moving an atom of La in LaRu₂ by 2.9 Å, and another search could end elsewhere."]}, "run_times": ["structure search with the learned potential PET-MAD and D3 (42 atoms): 152 s on 16 vCPUs (AMD EPYC).", "r²SCAN+rVV10 relaxation of a slab in our DFT code, 4 runs (24 to 42 atoms): 50 to 262 s each on 16 vCPUs (AMD EPYC, Intel Xeon).", "r²SCAN+rVV10 single point of a slab in our DFT code, 4 runs (24 to 42 atoms): 27 to 176 s each on 16 vCPUs (AMD EPYC, Intel Xeon).", "r²SCAN+rVV10 relaxation of a slab in our DFT code, 2 runs (18 atoms): 90 to 110 s each on 16 vCPUs (AMD EPYC).", "r²SCAN+rVV10 single point of a slab in our DFT code, 3 runs (18 to 42 atoms): 50 to 387 s each on 16 vCPUs (AMD EPYC, Intel Xeon).", "r²SCAN+rVV10 relaxation of a slab in our DFT code (42 atoms): 356 s on 16 vCPUs (AMD EPYC)."]}